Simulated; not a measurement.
{"material": "amorphous Si₇₂Ge₂₁B₇ oxide", "family": "silicate glasses and oxynitrides", "design": {"base": "Si", "second": "Ge", "second_percent": 21, "third": "B", "third_percent": 7, "fourth": null, "fourth_percent": 0, "nitrogen": 0}, "nominal_atomic_percent": {"B": 2.36, "Ge": 7.08, "O": 66.27, "Si": 24.28}, "method": "One cell of this glass, which learned potentials quenched from the melt and DFT then relaxed. One cell's values scatter about the glass's. Springs kept the hot anions from pairing. So fast a quench leaves more disorder than a real glass has, and the composition may really crystallise or unmix. VASP then calculated the cells in r²SCAN+rVV10 at one k-point, without spin. A cell counts as relaxed if no force is over 0.15 eV/Å. A learned potential proposes how the ions follow a strain or a field, and directions in which it slides are pinned. That can leave one cell's modulus a fifth too high. The moduli are Voigt's averages, an upper bound. Neighbours are counted within 1.32 times the cation's usual distance to its three nearest anions, and their means are over the cations. The mean bond length averages each kind of bond's median. The formation energy is from the elements' crystals and molecules, whose runs had their own cutoff and k-meshes, with no correction. The electrons' responses are plain r²SCAN's. The spectrum is of independent electrons on a finer mesh, with the empty bands raised by HSE06's shift. Tauc's line is fitted where α is 30,000 to 100,000 per cm, and no gap is given where it ends well below the cells' lowest transitions. The index is at 633 nm, from ε∞ in a finite field, with that spectrum's dispersion.", "check_against_measurements": {"summary": "Against measurements on dense films and bulk glasses of oxides and oxynitrides, this method's mean error, and its root-mean-square error in a change, were: density 1% low and 5% (45 cases); Young's modulus 18% low and 21% (29 cases); index 1% high and 3% (34 cases); dielectric constant κ 3% low and 37% (76 cases); Tauc gap 13% low and 23% (31 cases, and 1 with no value). Over amorphous materials of all sorts, they were 1% high and 2% for 50 bond lengths, and 1% high and 13% for 53 coordination numbers. No formation energy or thermal conductivity was compared.", "properties": {"density": {"bar": "met", "least_change_taken_as_resolved": "12%"}, "Young's modulus": {"bar": "missed, with an error in a change of 21% (23% among films), against a bar of 11% and 64% for predicting no change", "least_change_taken_as_resolved": "26%"}, "refractive index": {"bar": "missed, with an error in a change of 4.1% among films, against a bar of 3.5% and 19% for predicting no change", "least_change_taken_as_resolved": "7%"}, "dielectric constant κ": {"bar": "missed, with an error in a change of 37% (45% among films), against a bar of 15% and 90% for predicting no change", "least_change_taken_as_resolved": "57%"}, "Tauc gap": {"bar": "missed, with an error in a change of 23%, against a bar of 9% and 39% for predicting no change", "least_change_taken_as_resolved": "26%"}, "mean bond length": {"bar": "missed, with an error in a change of 2.7% among films, against a bar of 2% and 22% for predicting no change", "least_change_taken_as_resolved": "4%"}, "mean coordination number": {"bar": "missed, with an error in a change of 13% (15% among films), against a bar of 10% and 69% for predicting no change", "least_change_taken_as_resolved": "17%"}}}, "atoms_in_the_cell": {"B": 2, "Ge": 7, "O": 65, "Si": 24}, "density_g_per_cm3": 2.49, "youngs_modulus_gpa": 61.905, "mean_coordination": 3.939, "mean_bond_length_angstrom": 1.639, "formation_energy_ev_per_atom": -2.665, "static_dielectric_constant": 4.086, "refractive_index": 1.489, "tauc_gap_ev": 6.279, "bulk_modulus_gpa": 46.357, "shear_modulus_gpa": 24.23, "electronic_dielectric_constant": 2.193, "hse06_gap_between_levels_at_gamma_ev": 5.578, "failures": [], "structure_from_the_learned_potential": {"cubic_cell_side_angstrom": 11.47, "positions_angstrom": {"B": [[10.918, 11.326, 9.802], [2.92, 2.027, 6.55]], "Ge": [[10.645, 1.928, 4.536], [11.217, 1.421, 0.575], [7.016, 10.057, 0.185], [11.225, 3.374, 7.609], [5.069, 5.213, 11.43], [3.919, 2.579, 11.002], [4.669, 11.016, 7.289]], "O": [[5.479, 9.709, 6.269], [10.864, 6.923, 4.871], [0.104, 8.469, 10.231], [3.569, 9.105, 4.453], [1.082, 4.835, 4.551], [2.842, 9.326, 10.284], [8.221, 1.949, 7.45], [10.46, 0.197, 4.656], [1.787, 7.257, 4.041], [10.342, 0.344, 10.957], [9.058, 4.846, 2.019], [10.343, 9.648, 1.915], [2.424, 2.985, 5.87], [0.76, 0.122, 9.466], [11.368, 6.021, 2.542], [0.895, 2.234, 11.025], [3.448, 1.111, 7.182], [0.248, 5.979, 9.544], [5.427, 9.48, 11.178], [7.227, 4.09, 8.381], [0.392, 7.501, 7.27], [3.179, 2.694, 1.127], [5.608, 2.225, 11.141], [8.259, 9.544, 10.55], [9.086, 7.432, 2.471], [4.015, 7.443, 6.494], [4.622, 8.007, 9.013], [0.238, 0.451, 1.945], [10.147, 10.622, 8.947], [0.533, 4.88, 7.241], [2.681, 5.402, 1.732], [7.156, 6.701, 8.239], [1.784, 7.325, 0.188], [9.366, 2.625, 3.543], [7.587, 11.305, 8.693], [8.773, 9.679, 3.981], [3.075, 1.551, 9.889], [10.308, 6.535, 0.292], [5.076, 4.453, 1.58], [8.352, 8.999, 7.992], [9.867, 3.516, 8.698], [3.182, 3.573, 3.51], [10.68, 2.647, 6.128], [4.381, 6.78, 0.233], [10.399, 9.332, 5.965], [2.514, 6.406, 8.354], [9.401, 7.134, 9.476], [4.774, 10.705, 9.018], [5.933, 0.748, 6.899], [6.49, 5.41, 10.478], [9.335, 6.969, 6.82], [10.349, 2.79, 1.122], [7.569, 9.409, 1.7], [1.074, 2.457, 8.342], [1.152, 9.943, 0.594], [8.041, 2.319, 10.175], [3.923, 4.254, 10.48], [4.943, 5.535, 8.205], [3.16, 10.048, 6.886], [3.242, 8.106, 2.124], [8.362, 11.165, 6.133], [0.791, 2.302, 3.905], [7.182, 0.307, 0.348], [7.737, 2.651, 1.323], [1.29, 9.711, 3.152]], "Si": [[3.536, 4.029, 1.996], [0.545, 6.25, 3.992], [7.494, 0.524, 7.221], [6.434, 5.408, 8.829], [4.422, 9.379, 9.871], [9.483, 10.46, 5.21], [1.458, 1.579, 9.654], [0.941, 6.201, 8.096], [1.505, 8.789, 11.003], [9.927, 6.21, 1.822], [10.629, 7.743, 6.23], [3.021, 6.877, 1.107], [7.152, 1.872, 11.469], [2.449, 8.595, 3.443], [4.024, 6.871, 8.015], [1.827, 3.441, 4.382], [0.357, 10.289, 1.946], [8.937, 9.051, 2.499], [9.09, 3.223, 2.032], [10.765, 7.037, 10.309], [8.561, 7.425, 8.147], [8.327, 2.954, 8.704], [8.602, 10.133, 9.092], [4.043, 8.994, 5.992]]}}, "structure_relaxed_by_dft": {"cubic_cell_side_angstrom": 11.438, "positions_angstrom": {"B": [[10.881, 11.291, 9.765], [2.887, 2.033, 6.584]], "Ge": [[10.629, 1.912, 4.516], [11.187, 1.429, 0.563], [6.991, 10.022, 0.185], [11.21, 3.359, 7.583], [5.049, 5.199, 11.389], [3.908, 2.564, 10.973], [4.641, 10.999, 7.281]], "O": [[5.474, 9.689, 6.274], [10.856, 6.922, 4.849], [0.08, 8.454, 10.195], [3.57, 9.103, 4.442], [1.078, 4.818, 4.543], [2.823, 9.296, 10.248], [8.217, 1.941, 7.437], [10.44, 0.183, 4.636], [1.813, 7.23, 4.024], [10.307, 0.348, 10.92], [9.03, 4.838, 2.026], [10.303, 9.632, 1.914], [2.415, 2.987, 5.878], [0.761, 0.104, 9.436], [11.353, 6.008, 2.523], [0.9, 2.235, 10.973], [3.421, 1.1, 7.188], [0.233, 5.959, 9.521], [5.401, 9.444, 11.16], [7.229, 4.081, 8.353], [0.403, 7.49, 7.257], [3.172, 2.683, 1.131], [5.599, 2.216, 11.103], [8.229, 9.504, 10.515], [9.065, 7.41, 2.487], [4.008, 7.413, 6.469], [4.617, 7.977, 8.99], [0.233, 0.466, 1.945], [10.103, 10.595, 8.906], [0.545, 4.868, 7.216], [2.681, 5.393, 1.733], [7.117, 6.684, 8.189], [1.75, 7.31, 0.196], [9.349, 2.614, 3.532], [7.54, 11.278, 8.678], [8.738, 9.644, 3.988], [3.082, 1.517, 9.86], [10.254, 6.525, 0.29], [5.076, 4.442, 1.571], [8.302, 8.979, 7.949], [9.867, 3.5, 8.691], [3.194, 3.57, 3.516], [10.656, 2.632, 6.108], [4.354, 6.767, 0.206], [10.376, 9.314, 5.964], [2.51, 6.387, 8.349], [9.351, 7.113, 9.44], [4.76, 10.68, 9.007], [5.904, 0.769, 6.878], [6.476, 5.401, 10.441], [9.319, 6.944, 6.793], [10.322, 2.801, 1.106], [7.546, 9.376, 1.698], [1.105, 2.429, 8.289], [1.134, 9.932, 0.583], [8.035, 2.314, 10.157], [3.902, 4.237, 10.437], [4.923, 5.497, 8.176], [3.143, 10.003, 6.887], [3.239, 8.102, 2.104], [8.334, 11.144, 6.12], [0.81, 2.287, 3.894], [7.178, 0.298, 0.352], [7.711, 2.642, 1.33], [1.28, 9.683, 3.145]], "Si": [[3.538, 4.019, 1.999], [0.562, 6.235, 3.974], [7.463, 0.532, 7.204], [6.417, 5.386, 8.794], [4.404, 9.346, 9.848], [9.456, 10.432, 5.207], [1.471, 1.555, 9.615], [0.941, 6.186, 8.081], [1.482, 8.772, 10.966], [9.901, 6.194, 1.823], [10.612, 7.728, 6.213], [3.003, 6.865, 1.096], [7.138, 1.865, 0.004], [2.455, 8.583, 3.432], [4.016, 6.842, 7.991], [1.839, 3.432, 4.382], [0.349, 10.273, 1.944], [8.906, 9.024, 2.506], [9.064, 3.218, 2.027], [10.712, 7.02, 10.277], [8.521, 7.406, 8.104], [8.325, 2.946, 8.691], [8.56, 10.104, 9.057], [4.041, 8.97, 5.981]]}}, "run_times": ["melt and quench on the learned potential PET-MAD-S 1.6 (with VASP's single points, to correct its pressure), 6 runs (98 to 103 atoms): 5,920 to 9,894 s each on 4 vCPUs (AMD EPYC).", "r²SCAN+rVV10 relaxation in VASP, 6 runs (98 to 103 atoms): 536 to 1,106 s each on 16 vCPUs (AMD EPYC, Intel Xeon).", "r²SCAN response to a field in VASP, 4 runs (98 to 103 atoms): 1,626 to 3,904 s each on 16 vCPUs (AMD EPYC).", "r²SCAN response to a field in VASP (again, by damped steps, as the Born charges had missed their sum rule), 2 runs (98 atoms): 1,422 to 2,414 s each on 16 vCPUs (AMD EPYC, Intel Xeon).", "r²SCAN+rVV10 force constants in VASP, 4 runs (98 to 103 atoms): 854 to 1,570 s each on 16 vCPUs (AMD EPYC, Intel Xeon).", "r²SCAN+rVV10 elastic constants in VASP, 6 runs (98 to 103 atoms): 2,021 to 4,188 s each on 16 vCPUs (AMD EPYC).", "HSE06 levels in VASP, 4 runs (98 to 103 atoms): 205 to 400 s each on 16 vCPUs (AMD EPYC).", "r²SCAN optical spectrum in VASP, 4 runs (98 to 103 atoms): 395 to 1,436 s each on 16 vCPUs (AMD EPYC, Intel Xeon)."]}